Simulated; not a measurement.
{"material": "Im-3m Cr(100) on Pnma BaCl₂(100)", "family": "metals on semiconductors and insulators", "design": {"substrate": "BaCl2", "film": "Cr", "fit": 1}, "method": "One abrupt interface between two stoichiometric slabs in vacuum, at 0 K, with the film strained to the substrate. Indices are on the axes of each space group's standard setting. Each crystal was relaxed beforehand in r²SCAN+rVV10 in VASP. The learned potential PET-MAD ranked its faces and endings, and with D3 chose the arrangement, and but for magnetic metals and some other magnets set the film's thinning and inner displacements and each slab's far face, which DFT holds as they are. r²SCAN+rVV10 in our DFT code (PAW, 480 eV, dipole correction) relaxed up to 6 Å on each side of the interface, and the same atoms of each slab alone, for up to three pairs of endings. The values are those of the pair with the highest work of separation less the cost of its two cuts, which is the potential's less what the bare slabs gain in DFT. Band edges are those of the unstrained bulk crystals in HSE06, plus any spin–orbit shift from r²SCAN in VASP, lined up by the atoms' potentials in each slab's middle, and followed to the interface along any field there.", "check_against_measurements": {"summary": "The barriers were compared with published measurements on 249 pairs, whatever face was measured and with a pair's two barriers related by its measured gap, and were 0.45 eV off for electrons and 0.53 for holes (root mean square), with the largest misses on wide gaps. Their differences between two substrates under one metal beat predicting none, though for electrons only narrowly without the gaps of over 5 eV, but those between two metals on one substrate didn't: they were 0.44 eV off against 0.38, though 70% of those measured at 0.2 eV or more had the right sign. The works were compared with those of 62 pairs, mostly from liquid drops on ceramics or glass and then raised by 28% (the median by which the solid metals' calculated surface energies exceed their liquids' measured surface tensions), and were 0.76 J/m² too high on average, most of all on nitrides, SiC and diamond, and their differences were worse than predicting none (1.04 against 0.54 J/m²). The dipole is unchecked. Where two metals' barriers were calculated to differ by 0.65 eV or more, the measured difference was typically a third of that, so a ranking of metals is the calculation's, and may not hold in real contacts. The 25 electron barriers that were calculated at 0.6 eV or less, with 1.5 eV or more for holes, were 0.5 eV too low on average. About a fifth of the library was added after this comparison: most of its magnets, ordered alloys and semimetals, every crystal of over 24 atoms, and those with Pr, Nd or a noble gas. Eleven electron barriers with those metals, seven of them Cr's, were then 0.77 eV off, or 0.43 without Cr on BN, which was 2.2 eV too low. Three more were stopped unfinished.", "properties": {"electron barrier": {"bar": "missed, with an error in a change of substrate of 0.63 eV, against a bar of 0.40 and 1.31 for predicting no change", "least_change_taken_as_resolved": "0.65 eV"}, "hole barrier": {"bar": "missed, with an error in a change of substrate of 0.80 eV, against a bar of 0.40 and 1.71 for predicting no change", "least_change_taken_as_resolved": "0.8 eV"}}, "failed": {"a barrier's change between two metals on one substrate": "an error of 0.44 eV, against a bar of 0.40 and 0.38 for predicting no change", "work of separation": "an error in a change of 1.04 J/m², against a bar of 0.45 and 0.54 for predicting no change"}}, "known_limit": "Against measurements of liquid metals on crystals with a gap, this method's works of separation did worse than predicting no change. They are those of ideal, clean faces, and can be many times the measured ones, above all on diamond, SiC and nitrides.", "warnings": ["r²SCAN makes chromium's moments several times too large, and its real order is a spin-density wave, so these values needn't be real chromium's.", "Chromium's calculated lattice constant is 2.3% over the measured one, so the strains aren't real chromium's.", "Nothing tests how far the two crystals would react in time, or whether this interface could be grown. Other faces, endings or oxygen contents can give very different values."], "substrate": {"formula": "BaCl2", "space_group": "Pnma", "lattice_lengths_A": [7.823, 4.708, 9.422], "face": "(100)", "cells_in_the_ending": 1, "outer_planes_before_relaxing": "Cl, Cl at 0.9 Å, Ba₂ at 1.7 Å, Cl at 2.6 Å", "on_the_relaxed_bare_face": "each element's outermost atom lies at a depth of 0.0 Å for Cl and 1.2 Å for Ba", "hse06_gap_eV": 6.25, "r2scan_rvv10_gap_without_spin_orbit_coupling_eV": 5.46, "spin_orbit_coupling_included": true, "bare_ionisation_energy_eV": 8.25, "bare_electron_affinity_eV": 2.0}, "film": {"formula": "Cr", "space_group": "Im-3m", "lattice_lengths_A": [2.951, 2.951, 2.951], "face": "(100)", "cells_in_the_ending": 1, "outer_planes_before_relaxing": "Cr, Cr at 1.5 Å, Cr at 3.0 Å", "space_group_note": "The group is that without the spins. The cell was relaxed in a magnetic order of lower symmetry.", "note": "The lattice lengths are the unstrained crystal's, and the bare levels the strained film's.", "bare_work_function_eV": 3.8}, "fit": "10 cells of Cr(100) on 2 of BaCl₂(100), with [03-1] along [010], in 88.7 Å² and 140 atoms; the film is strained by +1.0% and +0.9% in the plane and −1.0% along its normal", "values": {"electron_barrier_eV": 1.41, "hole_barrier_eV": 4.84, "work_of_separation_J_per_m2": 0.71, "shortest_distance_across_A": 2.46, "interface_dipole_eV": 0.38}, "standard_errors": {}, "definitions": {"electron_barrier_eV": "The substrate's conduction edge less the Fermi level.", "hole_barrier_eV": "The Fermi level less the substrate's valence edge.", "work_of_separation_J_per_m2": "The energy to part the interface into two relaxed slabs, with the film still strained.", "shortest_distance_across_A": "The shortest distance between an atom of the substrate and one of the film.", "interface_dipole_eV": "How far joining raises the film's levels against the substrate's, from where a common vacuum level puts them."}, "search": ["the learned potential PET-MAD, with D3's dispersion, relaxed 32 placings, and has a work of separation of 0.74 J/m² for this one", "BaCl₂ ends, before relaxing and in one cell of its face, in Cl, Cl at 0.9 Å, Ba₂ at 1.7 Å, Cl at 2.6 Å", "Cr ends, before relaxing and in one cell of its face, in Cr, Cr at 1.5 Å, Cr at 3.0 Å", "the potential has no spin, and was given V in place of Cr", "in the search, magnetic Cr kept its bulk's structure throughout"], "other_endings": [], "bonding": "shortest distance across 2.46 Å (Cr–Cl, the film's atom first); contacts within 1.17 times their covalent radii and 0.7 Å of both atoms' shortest: Cr–Cl 6.8 per nm² at 2.46–2.65 Å, Cr–Ba 4.5 per nm² at 3.51–4.05 Å", "magnetism": ["bulk Cr is antiferromagnetic, with 2.7 µB on Cr, which came lowest from 3 collinear starts in VASP's r²SCAN before it was relaxed, by 293 meV for each magnetic atom; longer and non-collinear orders weren't tried, and the real crystal's may differ", "in our DFT code's spheres, which differ from VASP's, its magnetic atoms nearest the interface have 3.1 to 3.4 µB on Cr, against 3.3 µB on Cr at the bare face; inside the slab they have 2.6 µB on Cr", "Cr's cells are counted as magnetic ones, and its slab's moments needn't cancel", "with spins started as in the bulk, the joined cell has 0.4 µB, and its parts 0.0"], "moments_of_the_structures_atoms_bohr_magnetons": [-0.0, -0.0, 0.0, 0.0, -0.0, -0.0, -0.0, -0.0, 0.0, 0.0, 0.0, 0.0, 0.0, 0.0, 0.0, 0.0, 0.0, 0.0, 0.0, 0.0, 0.0, 0.0, 0.0, 0.0, 0.0, 0.01, 0.01, 0.05, 0.02, 0.01, -0.0, -0.0, 0.0, 0.0, -0.0, -0.0, -0.0, -0.0, 0.0, 0.0, 0.0, 0.0, 0.0, 0.0, 0.0, 0.0, 0.0, 0.0, 0.0, 0.0, 0.0, 0.0, 0.0, 0.0, 0.0, 0.0, 0.05, 0.03, 0.03, 0.02, -3.31, 2.68, -2.51, 2.57, -2.58, 2.58, -2.72, 3.23, -3.31, 2.68, -2.52, 2.58, -2.6, 2.61, -2.71, 3.36, -3.31, 2.68, -2.51, 2.57, -2.57, 2.56, -2.71, 3.18, -3.31, 2.68, -2.51, 2.57, -2.57, 2.59, -2.63, 3.32, -3.31, 2.68, -2.51, 2.57, -2.58, 2.58, -2.65, 3.23, -3.31, 2.68, -2.52, 2.57, -2.59, 2.57, -2.66, 3.11, -3.31, 2.68, -2.52, 2.58, -2.58, 2.6, -2.67, 3.26, -3.31, 2.68, -2.51, 2.56, -2.57, 2.54, -2.67, 3.16, -3.31, 2.68, -2.52, 2.58, -2.56, 2.58, -2.64, 3.23, -3.31, 2.68, -2.51, 2.57, -2.58, 2.54, -2.7, 3.1], "structure": {"cell_A": [[9.415, 0.0, 0.0], [0.0, 9.422, 0.0], [0.0, 0.0, 44.8]], "symbols": "Cl Cl Ba Ba Cl Cl Cl Cl Ba Ba Cl Cl Cl Cl Ba Ba Cl Cl Cl Cl Ba Ba Cl Cl Cl Cl Ba Ba Cl Cl Cl Cl Ba Ba Cl Cl Cl Cl Ba Ba Cl Cl Cl Cl Ba Ba Cl Cl Cl Cl Ba Ba Cl Cl Cl Cl Ba Ba Cl Cl Cr Cr Cr Cr Cr Cr Cr Cr Cr Cr Cr Cr Cr Cr Cr Cr Cr Cr Cr Cr Cr Cr Cr Cr Cr Cr Cr Cr Cr Cr Cr Cr Cr Cr Cr Cr Cr Cr Cr Cr Cr Cr Cr Cr Cr Cr Cr Cr Cr Cr Cr Cr Cr Cr Cr Cr Cr Cr Cr Cr Cr Cr Cr Cr Cr Cr Cr Cr Cr Cr Cr Cr Cr Cr Cr Cr Cr Cr Cr Cr", "substrate_atoms": 60, "positions_from_the_learned_potential_A": [[1.18, 3.01, 7.04], [1.18, 8.67, 7.29], [1.18, 5.86, 8.54], [3.53, 1.21, 8.27], [3.53, 4.16, 9.34], [3.53, 7.83, 10.07], [1.18, 1.58, 10.63], [1.18, 5.38, 11.58], [1.18, 8.3, 12.37], [3.53, 3.59, 12.39], [3.53, 0.65, 13.21], [3.53, 6.33, 14.1], [1.18, 3.1, 14.57], [1.18, 8.77, 15.46], [1.18, 5.83, 16.28], [3.53, 1.12, 16.3], [3.53, 4.06, 17.12], [3.53, 7.81, 18.01], [1.18, 1.61, 18.48], [1.18, 5.36, 19.37], [1.18, 8.3, 20.19], [3.53, 3.59, 20.21], [3.54, 0.67, 21.08], [3.57, 6.29, 21.94], [1.19, 3.09, 22.52], [1.16, 8.86, 23.33], [1.2, 5.87, 23.99], [3.51, 1.22, 24.12], [3.5, 4.15, 25.22], [3.39, 7.48, 25.51], [5.89, 3.01, 7.04], [5.89, 8.67, 7.29], [5.88, 5.86, 8.54], [8.24, 1.21, 8.27], [8.24, 4.16, 9.34], [8.24, 7.83, 10.07], [5.89, 1.58, 10.63], [5.88, 5.38, 11.58], [5.88, 8.3, 12.37], [8.24, 3.59, 12.39], [8.24, 0.65, 13.21], [8.24, 6.33, 14.1], [5.88, 3.1, 14.57], [5.88, 8.77, 15.46], [5.88, 5.83, 16.28], [8.24, 1.12, 16.3], [8.24, 4.06, 17.12], [8.24, 7.81, 18.01], [5.88, 1.61, 18.48], [5.88, 5.36, 19.37], [5.88, 8.3, 20.19], [8.24, 3.59, 20.21], [8.23, 0.67, 21.08], [8.22, 6.29, 21.96], [5.93, 3.11, 22.65], [5.85, 8.85, 23.36], [5.9, 5.89, 24.11], [8.22, 1.19, 24.13], [8.57, 4.08, 25.37], [8.19, 7.47, 25.51], [8.41, 1.18, 37.76], [9.36, 3.06, 36.3], [8.41, 1.18, 34.84], [9.36, 3.06, 33.38], [8.41, 1.18, 31.92], [9.36, 3.06, 30.46], [8.41, 1.18, 29.0], [9.36, 3.06, 27.54], [9.36, 7.78, 37.76], [0.88, 0.24, 36.3], [9.36, 7.78, 34.84], [0.88, 0.24, 33.38], [9.36, 7.78, 31.92], [0.88, 0.24, 30.46], [9.36, 7.78, 29.0], [0.88, 0.24, 27.54], [0.88, 4.95, 37.76], [1.82, 6.83, 36.3], [0.88, 4.95, 34.84], [1.82, 6.83, 33.38], [0.88, 4.95, 31.92], [1.82, 6.83, 30.46], [0.88, 4.95, 29.0], [1.82, 6.83, 27.54], [5.59, 0.24, 37.76], [6.53, 2.12, 36.3], [5.59, 0.24, 34.84], [6.53, 2.12, 33.38], [5.59, 0.24, 31.92], [6.53, 2.12, 30.46], [5.59, 0.24, 29.0], [6.53, 2.12, 27.54], [6.53, 6.83, 37.76], [7.47, 8.72, 36.3], [6.53, 6.83, 34.84], [7.47, 8.72, 33.38], [6.53, 6.83, 31.92], [7.47, 8.72, 30.46], [6.53, 6.83, 29.0], [7.47, 8.72, 27.54], [7.47, 4.01, 37.76], [8.41, 5.89, 36.3], [7.47, 4.01, 34.84], [8.41, 5.89, 33.38], [7.47, 4.01, 31.92], [8.41, 5.89, 30.46], [7.47, 4.01, 29.0], [8.41, 5.89, 27.54], [2.77, 8.72, 37.76], [3.71, 1.18, 36.3], [2.77, 8.72, 34.84], [3.71, 1.18, 33.38], [2.77, 8.72, 31.92], [3.71, 1.18, 30.46], [2.77, 8.72, 29.0], [3.71, 1.18, 27.54], [3.71, 5.89, 37.76], [4.65, 7.78, 36.3], [3.71, 5.89, 34.84], [4.65, 7.78, 33.38], [3.71, 5.89, 31.92], [4.65, 7.78, 30.46], [3.71, 5.89, 29.0], [4.65, 7.78, 27.54], [4.65, 3.06, 37.76], [5.59, 4.95, 36.3], [4.65, 3.06, 34.84], [5.59, 4.95, 33.38], [4.65, 3.06, 31.92], [5.59, 4.95, 30.46], [4.65, 3.06, 29.0], [5.59, 4.95, 27.54], [1.82, 2.12, 37.76], [2.77, 4.01, 36.3], [1.82, 2.12, 34.84], [2.77, 4.01, 33.38], [1.82, 2.12, 31.92], [2.77, 4.01, 30.46], [1.82, 2.12, 29.0], [2.77, 4.01, 27.54]], "relaxed_positions_A": [[1.18, 3.01, 7.04], [1.18, 8.67, 7.29], [1.18, 5.86, 8.54], [3.53, 1.21, 8.27], [3.53, 4.16, 9.34], [3.53, 7.83, 10.07], [1.18, 1.58, 10.63], [1.18, 5.38, 11.58], [1.18, 8.3, 12.37], [3.53, 3.59, 12.39], [3.53, 0.65, 13.21], [3.53, 6.33, 14.1], [1.18, 3.1, 14.57], [1.18, 8.77, 15.46], [1.18, 5.83, 16.28], [3.53, 1.12, 16.3], [3.53, 4.06, 17.12], [3.53, 7.81, 18.01], [1.18, 1.61, 18.48], [1.18, 5.36, 19.37], [1.18, 8.3, 20.19], [3.53, 3.59, 20.21], [3.54, 0.65, 21.02], [3.54, 6.29, 21.92], [1.2, 3.1, 22.37], [1.16, 8.82, 23.24], [1.16, 5.85, 24.02], [3.49, 1.11, 24.13], [3.35, 4.06, 25.14], [3.45, 7.57, 25.47], [5.89, 3.01, 7.04], [5.89, 8.67, 7.29], [5.88, 5.86, 8.54], [8.24, 1.21, 8.27], [8.24, 4.16, 9.34], [8.24, 7.83, 10.07], [5.89, 1.58, 10.63], [5.88, 5.38, 11.58], [5.88, 8.3, 12.37], [8.24, 3.59, 12.39], [8.24, 0.65, 13.21], [8.24, 6.33, 14.1], [5.88, 3.1, 14.57], [5.88, 8.77, 15.46], [5.88, 5.83, 16.28], [8.24, 1.12, 16.3], [8.24, 4.06, 17.12], [8.24, 7.81, 18.01], [5.88, 1.61, 18.48], [5.88, 5.36, 19.37], [5.88, 8.3, 20.19], [8.24, 3.59, 20.21], [8.22, 0.66, 21.05], [8.2, 6.28, 21.92], [5.86, 3.08, 22.53], [5.85, 8.78, 23.3], [5.86, 5.77, 24.2], [8.22, 1.06, 24.18], [8.5, 3.91, 25.15], [8.2, 7.5, 25.44], [8.54, 1.5, 37.88], [9.48, 3.39, 36.42], [8.54, 1.5, 34.96], [9.48, 3.39, 33.5], [8.54, 1.5, 32.0], [9.49, 3.39, 30.51], [8.53, 1.5, 28.99], [9.41, 3.44, 27.5], [9.48, 8.1, 37.88], [1.01, 0.56, 36.42], [9.48, 8.1, 34.96], [1.01, 0.56, 33.5], [9.48, 8.1, 32.01], [1.01, 0.57, 30.54], [9.51, 8.11, 29.05], [1.03, 0.6, 27.54], [1.01, 5.27, 37.88], [1.95, 7.16, 36.42], [1.01, 5.27, 34.96], [1.95, 7.16, 33.5], [1.01, 5.27, 32.0], [1.95, 7.15, 30.54], [1.02, 5.28, 28.99], [2.02, 7.19, 27.59], [5.72, 0.56, 37.88], [6.66, 2.44, 36.42], [5.72, 0.56, 34.96], [6.66, 2.44, 33.5], [5.72, 0.56, 32.01], [6.67, 2.44, 30.54], [5.72, 0.55, 29.02], [6.61, 2.43, 27.56], [6.66, 7.16, 37.88], [7.6, 9.04, 36.42], [6.66, 7.16, 34.96], [7.6, 9.04, 33.5], [6.66, 7.16, 32.02], [7.6, 9.04, 30.52], [6.65, 7.15, 29.07], [7.61, 8.98, 27.55], [7.6, 4.33, 37.88], [8.54, 6.21, 36.42], [7.6, 4.33, 34.96], [8.54, 6.21, 33.5], [7.6, 4.33, 32.02], [8.55, 6.21, 30.53], [7.6, 4.34, 29.06], [8.53, 6.28, 27.58], [2.89, 9.04, 37.88], [3.83, 1.5, 36.42], [2.89, 9.04, 34.96], [3.83, 1.5, 33.5], [2.89, 9.04, 32.02], [3.83, 1.51, 30.56], [2.9, 9.05, 29.07], [3.85, 1.49, 27.64], [3.83, 6.21, 37.88], [4.77, 8.1, 36.42], [3.83, 6.21, 34.96], [4.77, 8.1, 33.5], [3.83, 6.21, 32.02], [4.78, 8.1, 30.54], [3.84, 6.2, 29.08], [4.73, 8.05, 27.59], [4.77, 3.39, 37.88], [5.72, 5.27, 36.42], [4.77, 3.39, 34.96], [5.72, 5.27, 33.5], [4.77, 3.39, 32.02], [5.71, 5.27, 30.58], [4.77, 3.38, 29.08], [5.74, 5.24, 27.67], [1.95, 2.44, 37.88], [2.89, 4.33, 36.42], [1.95, 2.44, 34.96], [2.89, 4.33, 33.5], [1.94, 2.45, 32.01], [2.89, 4.33, 30.53], [1.94, 2.46, 29.02], [2.94, 4.31, 27.56]], "largest_force_eV_per_A": 0.072}, "run_times": ["structure search with the learned potential PET-MAD and D3 (140 atoms): 170 s on 16 vCPUs (AMD EPYC).", "r²SCAN+rVV10 potentials and edges of a bulk crystal in our DFT code (12 atoms): 4 s on 16 vCPUs (AMD EPYC).", "HSE06 band edges of a bulk crystal in our DFT code (12 atoms): 7 s on 16 vCPUs (AMD EPYC).", "r²SCAN+rVV10 relaxation of a slab in our DFT code, 3 runs (60 to 140 atoms): 28 to 1,621 s each on 16 vCPUs (Intel Xeon).", "r²SCAN+rVV10 single point of a slab in our DFT code (140 atoms): 378 s on 60 vCPUs (Intel Xeon).", "r²SCAN+rVV10 single point of a slab in our DFT code, 2 runs (60 to 80 atoms): 85 to 308 s each on 16 vCPUs (Intel Xeon)."]}